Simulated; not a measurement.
{"formula": "Er3CuSiS7", "space_group": "P6_3", "property": "Pockels effect", "method": {"name": "r²SCAN perturbation theory for χ⁽²⁾, the Raman tensors, the Born charges and the vibrations at Γ, in a clamped cell at 0 K and at low optical frequency", "program": "Our DFT code, with our own scripts for combining those by Veithen, Gonze and Ghosez's formula", "known_error": "In our tests on ten bulk crystals with gaps over 1.5 eV in r²SCAN, a main entry was typically 16% from the measured one and 0.6 to 1.3 times it, but three or four times off against films of AlN and GaN, and other entries were rougher."}, "notes": ["r is in Voigt's notation, with x along a and z along c. Symmetry gives the entries that aren't listed, and all change sign in the inverted crystal.", "Each largest value is over all polarisations of the light and directions of the field. The field's sense, which isn't given, is the one that makes r positive, and its parts' signs follow that.", "A field E changes the refractive index n by −n³rE/2.", "Copper's filled 3d levels lie too high in r²SCAN, which often makes the gap far too narrow, so the electrons' response may be several times too large.", "The tests that give the known error had no compound of Er.", "The remaining notes are on the crystal's structure and ground state.", "Er is calculated as trivalent, with its 4f electrons held in the core, so their moment and levels are left out. Its PAW file is pslibrary's, regenerated with an added f projector that was set by agreement with VASP.", "r²SCAN puts Cu's and Ag's filled d levels too high, so such a compound's gap is typically 0.6 to 1.1 eV too narrow, and can close."], "values": {"largest_r_pm_per_V": 1.35, "largest_n3r_pm_per_V": 23.4, "largest_n3r_over_the_permittivity_along_the_field_pm_per_V": 1.43, "of_the_largest_r": {"light_polarised": "along c", "field": "along c", "electrons_part_pm_per_V": 0.62, "ions_part_pm_per_V": 0.73, "clamped_permittivity_along_the_field": 16.3, "vibrations_that_give_most": [{"frequency_cm-1": 138, "part_pm_per_V": 0.8, "kinetic_energy": "80% on Er and 17% on S"}, {"frequency_cm-1": 175, "part_pm_per_V": -0.17, "kinetic_energy": "69% on S and 24% on Er"}, {"frequency_cm-1": 295, "part_pm_per_V": -0.16, "kinetic_energy": "83% on S and 16% on Si"}]}, "r_pm_per_V": {"r33": -1.35, "r13": 0.92, "r51": 0.1, "r41": -0.01}, "electrons_parts_pm_per_V": {"r33": -0.62, "r13": -0.03, "r51": -0.04, "r41": 0.0}, "ions_parts_pm_per_V": {"r33": -0.73, "r13": 0.95, "r51": 0.14, "r41": -0.01}, "refractive_indices_for_light_polarised": {"across c": 2.643, "along c": 2.59}}, "structure": {"cell": {"a": 9.769, "c": 5.693}, "sites": [["Er", "6c", 0.1323, 0.358, 0], ["Cu", "2a", 0, 0, 0.4436], ["Si", "2b", "1/3", "2/3", 0.5891], ["S", "2b", "1/3", "2/3", 0.2196], ["S", "6c", 0.0982, 0.259, 0.4634], ["S", "6c", 0.1048, 0.581, 0.7393]], "relaxed_in": "r²SCAN", "starting_structure": "a calculated one from the Materials Project"}, "ground_state": {"method": "r²SCAN", "program": "our DFT code", "energy_above_hull_meV_per_atom": 0, "magnetic_order_without_4f_moments": "none"}, "notes_on_the_results": {"notes": ["The electrons' response keeps r²SCAN's own gap, which is about 2.2 eV on its k-mesh, though a mesh can miss the band edges. The cell is clamped, as above its acoustic resonances, so the part that a piezoelectric strain adds is left out.", "The product n³r is largest for about the same light and field as r.", "The ratio of n³r to the clamped permittivity along the field is largest for about the same light and field as r."]}, "run_times": {"this_property": ["Our DFT code, r²SCAN DFPT Raman tensors and χ⁽²⁾ with their ground state (24 atoms, 36 k-points, 288-point k-mesh for the field's response in a reduced basis): 1.8 h on 16 vCPUs (Intel Xeon).", "Our DFT code, r²SCAN DFPT Γ-point phonons, permittivity and Born charges with their ground state (24 atoms, 45 k-points, 288-point k-mesh for the field's response in a reduced basis): 8.5 min on 16 vCPUs (AMD EPYC).", "Together these used 32 vCPU-hours."]}}